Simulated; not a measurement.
{"formula": "ScCrRh2", "space_group": "P4/mmm", "property": "relaxed structure and formation energy", "method": {"name": "r²SCAN", "program": "dft", "known_error": "On magnetic metals in our tests, it missed measured formation enthalpies by 0.08 eV per atom and volumes by 2% on average. Its competing phases and elements may have used any of our builds. Put on one zero, their energies agreed within 0.13 meV per atom in nine of ten, but about one magnetic run in fifty ended in another state."}, "notes": ["A learned potential took the relaxation's first steps, and DFT finished it. No distortion of lower symmetry was looked for, except any that an order of spins or orbitals brings, so the crystal may be unstable against one.", "The hull is built from a list of measured and predicted phases of these elements, in the same method. Most of those were relaxed by a learned potential and then loosely by DFT, which in a few left the potential's cell as it was.", "In our tests the cohesive energies of 22 transition metals missed by 0.4 eV per atom on average, and a compound carries its elements' errors in proportion.", "The states at the Fermi level are averaged over about 0.1 eV.", "r²SCAN puts the magnetic metals Cr, Fe and Co too low in energy beside many of their compounds, so one that has been made can seem unstable, most of all where that element is among its competing phases. In our tests, the formation energies of CoSb, Co₂P, Zr₂Co, HfCo₂, FeGe, FeSi and Cr₃Si lay about 0.1 to 0.2 eV per atom above measured ones, but those of Pt's alloys with Cr or Fe (CrPt₃, FePt, FePt₃ and Fe₃Pt) lay about as far below.", "r²SCAN can give a metal moments that are too large, or that the real one lacks, and can choose the wrong order."], "structure": {"cell": {"a": 4.358, "c": 3.197}, "sites": [["Sc", "1a", 0, 0, 0], ["Cr", "1c", 0.5, 0.5, 0], ["Rh", "2e", 0, 0.5, 0.5]], "relaxed_in": "r²SCAN", "before_relaxation": {"source": "a calculated one from the Alexandria database", "space_group": "P4/mmm", "cell": {"a": 4.424, "c": 3.14}, "sites": [["Sc", "1a", 0, 0, 0], ["Cr", "1c", 0.5, 0.5, 0], ["Rh", "2e", 0, 0.5, 0.5]]}}, "values": {"formation_energy_eV_per_atom": -0.587, "energy_above_hull_meV_per_atom": 25, "cohesive_energy_eV_per_atom": 5.19, "band_gap_eV": 0.0, "states_at_fermi_level_per_eV_per_atom": 0.65, "unenhanced_sommerfeld_coefficient_mJ_per_K2_per_mol_of_atoms": 1.53, "density_g_per_cm3": 8.28, "volume_Å3_per_atom": 15.18, "magnetic_order": "antiferromagnetic", "kind_of_order_is_decided_in_this_method": true, "net_moment_μB_per_formula_unit": 0.0, "dimensions_of_bonding": 3, "is_polar": false, "nearest_neighbours_Å": {"Cr–Rh": 2.7, "Sc–Rh": 2.7}, "neighbours": {"Sc": "8 Rh at 2.70 Å, 4 Cr at 3.08 Å and 2 Sc at 3.20 Å", "Cr": "8 Rh at 2.70 Å and 4 Sc at 3.08 Å", "Rh": "4 Sc at 2.70 Å, 4 Cr at 2.70 Å and 4 Rh at 3.08 Å"}, "shortest_distances_of_other_pairs_Å": {"Cr–Cr": 3.2}, "lowest_mixture_of_other_formulas": [{"formula": "CrRh", "space_group": "P4/mmm", "share_of_atoms": 0.5, "formation_energy_eV_per_atom": -0.15, "structure_is_by_analogy": true}, {"formula": "ScRh", "space_group": "Pm-3m", "share_of_atoms": 0.5, "formation_energy_eV_per_atom": -1.075, "structure_is_from": "the Materials Project"}], "energy_above_that_mixture_meV_per_atom": 25}, "notes_on_the_results": {"notes": ["The formation energy is relative to hcp Sc (ferromagnetic in r²SCAN, unlike the real metal; the moments lower that metal by about 40 meV per Sc atom), antiferromagnetic bcc Cr and fcc Rh.", "Another structure of this formula, one built by analogy with a form of ScMnRh₂, in space group Fm-3m, lies 45 meV per atom above the crystal."]}, "run_times": {"relaxation_and_ground_state": ["The learned potential PET-OMat, first guess at the structure, which DFT may not use (4 atoms): 10 s on 4 vCPUs (AMD EPYC).", "r²SCAN single point, 13 runs (spin-polarised): from 6 s (4 atoms, 144 k-points) to 35 s (16 atoms, 200 k-points, light settings) on 4 vCPUs (AMD EPYC), summing to 3.4 min.", "r²SCAN single point, 2 runs (spin-polarised): 17 s (8 atoms, 1,944 k-points) and 18 s (16 atoms, 256 k-points, light settings) on 16 vCPUs (AMD EPYC).", "r²SCAN relaxation (4 atoms, 588 k-points, spin-polarised, 5 steps): 12 s on 4 vCPUs (AMD EPYC).", "r²SCAN relaxation, 3 runs (spin-polarised): from 16 s (4 atoms, 3,888 k-points, 4 steps) to 27 s (8 atoms, 1,944 k-points, 5 steps) on 16 vCPUs (AMD EPYC), summing to 60 s.", "r²SCAN single point with band energies (8 atoms, 1,944 k-points, bands at 163 k-points, spin-polarised): 19 s on 16 vCPUs (AMD EPYC).", "Together these used 45 vCPU-minutes."]}}